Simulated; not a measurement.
{"step": "SiClI* → SiCl* + I*", "face": "Mo₃Si(110)", "about": "Part of a network of reactions for the thermal atomic layer deposition of Mo3Si on itself. The slab was cut from the crystal at rev-vdW-DF2's lattice (a = 4.891 Å), and is 6.7 Å thick, with its lowest 44% of atoms held and Si outermost. In rev-vdW-DF2 it had the lowest surface energy of 15 endings of 5 low-index faces that aren't polar, each in its smallest cell, at chemical potentials midway between those of the film's equilibria with its two neighbouring solids. In rev-vdW-DF2's tests of this slab with Cl, CO and an adatom, a finer k-mesh than the energies' moved an energy of adsorption by up to 0.008 eV (0.5%), a wider cell (where the site was the same) by 0.005 eV (0.3%), and more held layers by 0.05 eV (3.1%), where the percentages are of those energies' mean size.", "method": "Plane-wave PAW DFT in our DFT code. rev-vdW-DF2 made the structures and vibrations, from starts that learned potentials proposed, and r²SCAN+rVV10, optB88-vdW and RPBE are single points on those structures. optB88-vdW is close kin to rev-vdW-DF2, so their agreement shows little, and RPBE has no dispersion, so it binds large fragments too weakly. A star marks what is adsorbed. Each fragment is alone in its cell on a clean face, where a film that grows is crowded and rough. Energies are electronic, with no zero-point energy unless they say so. The slab is Mo48Si24, with its lowest 32 atoms held, in a cell of 1.35 nm² by 22.5 Å, with a dipole correction. Its k-mesh is 2×2 shifted for structures and 3×3 shifted for energies, which are extrapolated from a Gaussian smearing of 0.2 eV. Each energy had a search for lower electronic states. rev-vdW-DF2's also tested for a magnet, and the other methods have spin only where it found one. Wavenumbers are with the slab held still, so by the reduced mass the stretch of a bond to one of its atoms is too low, by up to about half where that atom is much the lighter. Reactants and products are each at their lowest found, and apart, from runs that aren't among those timed here. Atoms count as bonded within 1.22 times the sum of their covalent radii plus 0.1 Å, and hollows of different stacking aren't told apart.", "search": "The learned potential PET-MAD began 18 scans and 40 guesses with the bonds half made, and refined the lowest, which it also tried at 24 other places. Another learned potential climbed from 32 copies of the lowest tops. DFT tried 3 of the lowest paths, and a lower one may exist. Moves between sites and conformers are taken to be faster than the step. One calculator jumped between all these structures, which is the likely cause of any warning on its trajectory's energy.", "known_errors": ["Against 15 barriers of small molecules on Ru, Rh, Ir and NiAl, derived from measurements (three are those of functionals that match molecular beams, one of them RPBE), the mean absolute error was 0.41 eV (46% of the mean size) in rev-vdW-DF2, 0.50 (55%) in r²SCAN+rVV10, 0.35 (39%) in optB88-vdW and 0.16 (18%) in RPBE. On average rev-vdW-DF2 put the 7 from the gas 0.56 eV (77%) too low, the 5 splittings on the surface 0.29 eV (31%) too low and the 3 recombinations 0.28 eV (22%) too high. In rev-vdW-DF2, 29 differences between them of over 0.2 eV (0.87 on average) were 58% off, and 86% had the right sign. So rev-vdW-DF2 missed our pass mark (0.2 eV and 25%, with differences under 50% off and 85% right in sign). RPBE met it. Trends between faces are barely tested. No measured case had a halogen, a precursor or a large ligand, or was on Mo or a silicide.", "A random 162 steps were searched again on PET-MAD alone, about three times as hard and from another seed. In rev-vdW-DF2 its top was over 0.1 eV lower (about 14% of a typical barrier) in 24, and that much higher in 11. Only 10 of the lower ones were converged saddles that lead to the products, and those were at most 0.5 eV lower.", "As a test of the program alone, VASP made r²SCAN+rVV10 single points on the same structures for 1099 steps of smaller fragments without spin. Its barriers differed from our DFT code's by a mean 0.004 eV (0.6% of their mean size), and by at most 0.03."], "outcome": "The top is a saddle that was converged on DFT's forces, with a negative curvature along its mode. DFT relaxations from its two sides gave the structures before and after it. Those could stop at 0.05 eV/Å, so either may be a shelf and no true minimum.", "top_above_the_reactants_eV": {"rev-vdW-DF2": 0.15, "r²SCAN+rVV10": 0.19, "optB88-vdW": 0.16, "RPBE": 0.17, "range": "0.04 eV, 24% of their mean size (0.04 eV without RPBE)"}, "reaction_energy_eV": {"rev-vdW-DF2": -0.13, "r²SCAN+rVV10": -0.19, "optB88-vdW": -0.1, "RPBE": -0.18, "range": "0.09 eV, 60% of their mean size (0.09 eV without RPBE)", "signs": "agree"}, "rates": {"about": "By transition-state theory, at kT/h over the highest in free energy of the top and the two sides, with no tunnelling, diffusion or count of equivalent paths. Where two fragments meet, a constant is per site, and is to be multiplied by both coverages. The adsorbate's atoms vibrate harmonically on a rigid slab, with imaginary modes and those under 50 cm⁻¹ raised to that, which understates the entropy of what is loosely bound.", "°C": [200, 300, 400], "forward": {"rev-vdW-DF2_zero_point_change_to_the_top_eV": -0.01, "rev-vdW-DF2_prefactor_over_the_top_at_300_°C_per_s": "5.2e+12", "log10_rate_constant_per_s": {"rev-vdW-DF2": [11.2, 11.5, 11.7], "r²SCAN+rVV10": [10.8, 11.2, 11.4], "optB88-vdW": [11.1, 11.4, 11.6], "RPBE": [11.0, 11.3, 11.6], "range": [0.4, 0.3, 0.3], "range_without_RPBE": [0.4, 0.3, 0.3]}}, "backward": {"rev-vdW-DF2_zero_point_change_to_the_top_eV": -0.01, "rev-vdW-DF2_prefactor_over_the_top_at_300_°C_per_s": "3.8e+12", "log10_rate_constant_per_s": {"rev-vdW-DF2": [9.6, 10.2, 10.5], "r²SCAN+rVV10": [8.6, 9.4, 9.8], "optB88-vdW": [9.9, 10.4, 10.7], "RPBE": [9.0, 9.6, 10.1], "range": [1.3, 1.0, 0.9], "range_without_RPBE": [1.3, 1.0, 0.9]}}}, "in_rev-vdW-DF2": {"apart": {"SiClI*": "Si to 1 Mo and 1 Si; I to 1 Mo", "I*": "I to 1 Mo and 1 Si", "SiCl*": "Si to 2 Mo and 2 Si"}, "along_the_path": {"before": {"eV_against_the_top_on_the_structures_mesh": -0.15, "parting_Si2–I3_Å": 2.63, "bonded": "Si to 1 Mo and 1 Si; I to 1 Mo"}, "top": {"eV_against_the_top_on_the_structures_mesh": 0.0, "parting_Si2–I3_Å": 3.0, "bonded": "Si to 2 Mo and 2 Si; I to 1 Mo"}, "after": {"eV_against_the_top_on_the_structures_mesh": -0.28, "parting_Si2–I3_Å": 3.65, "bonded": "Si to 2 Mo and 2 Si; I to 1 Mo and 1 Si"}}, "at_the_top": {"bonds_to_the_slab_Å": {"Si2–Mo(s)": [2.42, 2.92], "Si2–Si(s)": [2.44, 2.87], "I3–Mo(s)": [2.91]}, "own_bonds_Å": {"Cl1–Si2": 2.07, "Si2–I3": 3.0}, "bader_charge_e": -0.38, "bader_charges_e": {"Cl1": -0.72, "Si2": 0.69, "I3": -0.35}, "work_function_eV": {"clean": 4.7, "with_it": 4.96}, "d_band_centre_of_the_bonded_atoms_when_clean_eV": -0.28, "largest_move_of_a_slab_atom_Å": 0.14, "wavenumbers_cm-1": "117i 42 46 50 85 104 192 224 551", "structure_Å": "Cl1 0.00 0.00 3.35; Si2 0.78 -0.57 1.51; I3 2.17 -3.07 2.39; Mo(s) -1.25 -0.35 -0.58; Mo(s) 1.94 -0.06 -0.55; Si(s) 0.26 -2.37 -0.05; Si(s) 0.26 1.82 0.02; Mo(s) 2.69 -3.19 -0.47"}}, "run_times": ["a search for a fragment's poses with the learned potential PET-MAD (75 atoms): 308 s on 16 vCPUs (AMD EPYC).", "a search for a step's saddles with the learned potential PET-MAD (75 atoms): 923 s on 16 vCPUs (AMD EPYC).", "rev-vdW-DF2 search for a saddle and its ends in our DFT code, with the learned potential PET-MAD choosing the steps (75 atoms): 1,206 s on 16 vCPUs (Intel Xeon).", "rev-vdW-DF2 relaxation of a slab in our DFT code (72 atoms): 31 s on 16 vCPUs (AMD EPYC).", "rev-vdW-DF2 single point on a slab in our DFT code, with a search for lower electronic states, 3 runs (72 to 75 atoms): 19 to 358 s each on 16 vCPUs (AMD EPYC).", "r²SCAN+rVV10 single point on a slab in our DFT code, with a search for lower electronic states, 2 runs (72 to 75 atoms): 95 to 162 s each on 16 vCPUs (AMD EPYC).", "optB88-vdW single point on a slab in our DFT code, with a search for lower electronic states, 2 runs (72 to 75 atoms): 30 to 62 s each on 16 vCPUs (AMD EPYC).", "RPBE single point on a slab in our DFT code, with a search for lower electronic states, 2 runs (72 to 75 atoms): 39 to 56 s each on 16 vCPUs (AMD EPYC).", "searches for saddles and their ends with a learned potential, and not DFT (75 atoms): 14 s on one shared H100.", "rev-vdW-DF2 force constants of an adsorbate by finite differences in our DFT code (75 atoms): 277 s on 16 vCPUs (AMD EPYC)."]}